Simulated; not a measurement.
{"formula": "InGaN2", "space_group": "I-42d", "property": "large polarons", "method": {"name": "r²SCAN, by Fröhlich's model and Feynman's solution of it, from the band masses, the Born charges and the vibrations at Γ", "program": "dft", "known_error": "In our tests on six simple semiconductors and halides, the electrons' coupling lay within 20% of the value that follows from measurements in five (listed by Devreese, arXiv:cond-mat/0004497) and was half of it in CuCl (whose measured phonon we took from memory), and holes, edges of d or f bands and compounds of Pb, Bi or Po weren't tested."}, "notes": ["Spin–orbit coupling is left out. Where an edge is made of the levels of In, other than s levels, it can change that carrier's mass severalfold, and the other values change with the mass.", "Masses are in electron masses, at the polar phonons' energy from each band edge, and α is the Fröhlich coupling. The model leaves out short-range forces, which can trap a carrier whatever its α."], "caution": "Some of these results are doubtful; see the notes after them.", "values": {"electron_frohlich_coupling": 0.241, "electron_polaron_binding_meV": 19, "electron_polaron_mass_m_e": 0.1, "hole_frohlich_coupling": 0.862, "hole_polaron_binding_meV": 69, "hole_polaron_mass_m_e": 1.2, "mean_longitudinal_polar_phonon_meV": 79}, "structure": {"cell": {"a": 4.771, "c": 9.364}, "sites": [["In", "4a", 0, 0, 0], ["Ga", "4b", 0, 0, 0.5], ["N", "8d", 0.2863, 0.25, 0.125]], "relaxed_in": "r²SCAN", "starting_structure": "a calculated one from the Alexandria database"}, "ground_state": {"method": "r²SCAN", "program": "dft", "energy_above_hull_meV_per_atom": 33, "magnetic_order": "none"}, "notes_on_the_results": {"notes": ["ε∞ is 6.98 and ε₀ is 12.1, and 1/ε∞ − 1/ε₀, as a mean over directions, is 0.0603. The longitudinal polar modes that screen most lie at about 78 meV.", "Electrons, at Γ: the conductivity mass is 0.10, and α uses ⟨√m⟩² = 0.092. Summed over the polar modes, α is 0.24, and with a mean phonon of 79 meV the length √(ħ/2mω) is 23.0 Å. The polaron is bound by 19.0 meV, and its mass is 0.10.", "Holes, at Γ: the conductivity mass is 0.99, and α uses ⟨√m⟩² = 1.2. Summed over the polar modes, α is 0.86, and with a mean phonon of 79 meV the length √(ħ/2mω) is 6.4 Å. The polaron is bound by 68.5 meV, and its mass is 1.2. By direction and band, the masses run from about 0.44 to 3.4 or more, so one mass stands for them only roughly. The band is no ellipsoid, and by a rough estimate its warping could change the polaron's mass by a tenth to a fifth.", "Each band within 0.12 eV of an edge is calculated out to 0.4 Å⁻¹ from it, and interpolated smoothly between the calculated directions. The conductivity mass is from the carriers' mean squared speed in those bands, by Boltzmann's weights. Their kT is set to two fifths of the phonons' energy, so that a parabolic band's current would be carried at that energy.", "For the coupling and the range of masses, a band is taken as a parabola in each direction, which understates α and the polaron's mass where it flattens further out. Where it doesn't reach the phonons' energy, the parabola is fitted where it comes nearest to that, and is rough. In the coupling, a split-off band counts by its Boltzmann factor at 300 K, or is left out if it's over 0.04 eV away and flat in some direction. A polaron's mass is the conductivity mass times the factor that Feynman's whole solution gives for the ellipsoid that best fits its band.", "With so narrow a calculated gap, ε∞ and a light band's mass can be far off, and the polarons' values with them.", "The remaining notes are on the crystal's structure and ground state.", "At its size, the gap in r²SCAN is typically 20 to 40% too narrow, by our tests, and can be under half the real one."]}, "run_times": {"this_property": ["r²SCAN DFPT Γ-point phonons, permittivity and Born charges with their ground state (8 atoms, 400 k-points, further k-points of its own for the field's response): 30 s on 16 vCPUs (AMD EPYC).", "r²SCAN single point with band energies (8 atoms, 200 k-points, bands at 49 k-points): 10 s on 4 vCPUs (AMD EPYC).", "Together these used 8.7 vCPU-minutes."]}}